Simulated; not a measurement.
{"formula": "Ba2CuMoO6", "space_group": "I4/mmm", "property": "magnetic ground state among collinear orders", "method": {"name": "r²SCAN+U (U = 3 eV on Cu and 2.7 eV on Mo)", "program": "dft", "known_error": "It can choose the wrong order, or give one to a crystal that really has none, and on three antiferromagnets of divalent Cu in our tests, r²SCAN with a U made the strongest coupling 1.3 to 1.9 times the measured one. Its competing phases and elements may have used any of our builds. Put on one zero, their energies agreed within 0.13 meV per atom in nine of ten, but about one magnetic run in fifty ended in another state."}, "notes": ["The moments are spins alone, and a site's is that within a sphere whose radius is about 0.4 of its atom's shortest bond.", "A label such as O2 counts that element's sites, in the structure's order.", "In our tests on ten oxides and oxychlorides of divalent Cu, the gap in r²SCAN with a U missed measured ones by 0.4 eV on average, and was from 1.0 too narrow to 0.4 too wide.", "With a U, an order of the d orbitals can distort a crystal far more than it really does."], "caution": "Some of these results are doubtful; see the notes after them.", "structure": {"cell": {"a": 5.556, "c": 8.676}, "sites": [["Ba", "4d", 0, 0.5, 0.25], ["Cu", "2a", 0, 0, 0], ["Mo", "2b", 0, 0, 0.5], ["O", "4e", 0, 0, 0.2804], ["O", "8h", 0.2543, 0.2543, 0]], "relaxed_in": "r²SCAN+U (U = 3 eV on Cu and 2.7 eV on Mo)", "starting_structure": "a calculated one from the Alexandria database"}, "values": {"magnetic_order": "antiferromagnetic", "kind_of_order_is_decided_in_this_method": true, "net_moment_μB_per_formula_unit": 0.0, "site_moments_μB": {"Cu": [0.72, -0.72], "O2": [0.05, -0.05]}, "list_of_orders": [{"order": "the ground state's order (spins opposed in half of the Cu–Cu pairs at 5.56 Å and half at 5.85 Å)", "energy_meV_per_magnetic_atom": -22}, {"order": "spins opposed in all of the Cu–Cu pairs at 5.56 Å and half at 5.85 Å", "energy_meV_per_magnetic_atom": -1.6}, {"order": "parallel spins", "energy_meV_per_magnetic_atom": 0}, {"order": "spins opposed in none of the Cu–Cu pairs at 5.56 Å and all at 5.85 Å", "energy_meV_per_magnetic_atom": 0.1}]}, "ground_state": {"method": "r²SCAN+U", "program": "dft", "energy_above_hull_meV_per_atom": 12}, "notes_on_the_results": {"notes": ["By their coarse meshes of k-points, the list's energies can be several meV off.", "The crystal's relaxation began in space group Fm-3m with 10 atoms in the primitive cell, and didn't keep that symmetry.", "Spins are opposed in half of the Cu–Cu pairs at 5.56 Å and in half at 5.85 Å. The spins form alternating (0 1 −1) layers, 4.7 Å apart. In the usual cubic axes of the undistorted crystal, they are (111) layers.", "This is the lowest state found from five collinear starts. The list's distances and energies, per Cu, are from rougher runs with fewer k-points, on the structure relaxed from parallel spins. With the full k-points, and relaxed only where that promised a gain, this state lies 23 meV per Cu below parallel spins. Relaxing this order promised next to no gain, so its structure is the one to which the parallel start relaxed. The list leaves out the state without moments, which lies at +516.", "The electrons with a U may settle in several states, and this is the lowest that a search found in this cell. The orbitals with a U have less symmetry than the starting structure, and the atoms were free to follow. A run that starts from free atoms' orbitals, with high parallel spins, ends instead in a metal. That lies 23 meV per atom above the lowest state that a search of the orbitals finds, with both on a starting guess that a learned potential had relaxed and DFT hadn't."]}}